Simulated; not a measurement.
{"formula": "Tl2PuS2Cl2", "space_group": "Cmcm", "property": "magnetic ground state among collinear orders", "method": {"name": "r²SCAN+rVV10", "program": "dft", "known_error": "On compounds of Ce, Yb and the actinides in our tests, it told rightly whether a magnet has a net moment or is an antiferromagnet in 29 of 41, and gave moments to 30 of 43 that have no magnetic order."}, "notes": ["The moments are spins alone, and a site's is that within a sphere whose radius is about 0.4 of its atom's shortest bond.", "A label such as S2 counts that element's sites, in the structure's order.", "A partly filled 5f shell has several states in r²SCAN, and a calculation can end in one that is up to 0.1 eV per atom above the lowest, with another gap and another ranking of the magnetic orders. An order of the 5f electrons can distort a crystal far more here than it really does: in our tests it strained a cubic one by 3.5%.", "The moments on plutonium are the spins alone, without the orbital moment, which opposes the spin and is usually as large or larger. The real moments on plutonium, and their order, may be quite different, or they may vanish.", "r²SCAN puts the filled 5f levels of plutonium too high and the empty ones too low, so the real gap may be much wider than r²SCAN's. The ground state leaves out spin–orbit coupling, which may narrow or close its gap."], "caution": "Some of these results are doubtful; see the notes after them.", "structure": {"cell": {"a": 5.346, "b": 14.606, "c": 10.257}, "sites": [["Tl", "4c", 0, 0.3569, 0.25], ["Tl", "4c", 0, 0.643, 0.25], ["Pu", "4a", 0, 0, 0], ["S", "4b", 0, 0.5, 0], ["S", "4c", 0, 0.0359, 0.25], ["Cl", "8f", 0, 0.176, 0.556]], "relaxed_in": "r²SCAN+rVV10", "starting_structure": "a calculated one from the Alexandria database"}, "values": {"magnetic_order": "ferromagnetic", "kind_of_order_is_decided_in_this_method": false, "net_moment_μB_per_formula_unit": 4.0, "magnetisation_T": 0.23, "site_moments_μB": {"Pu": 3.96, "S2": -0.11, "S1": -0.1}, "list_of_orders": [{"order": "parallel spins", "energy_meV_per_magnetic_atom": 0}, {"order": "spins opposed in none of the Pu–Pu pairs at 5.13 Å, none at 5.35 Å and all at 7.78 Å", "energy_meV_per_magnetic_atom": 0.5}, {"order": "spins opposed in none of the Pu–Pu pairs at 5.13 Å, half at 5.35 Å and 1/4 at 7.78 Å", "energy_meV_per_magnetic_atom": 3.5}, {"order": "spins opposed in none of the Pu–Pu pairs at 5.13 Å, all at 5.35 Å and half at 7.78 Å", "energy_meV_per_magnetic_atom": 6.5}, {"order": "spins opposed in all of the Pu–Pu pairs at 5.13 Å, all at 5.35 Å and half at 7.78 Å", "energy_meV_per_magnetic_atom": 37}]}, "ground_state": {"method": "r²SCAN+rVV10", "program": "dft", "energy_above_hull_meV_per_atom": null}, "notes_on_the_results": {"notes": ["By their coarse meshes of k-points, the list's energies can be several meV off.", "The crystal's relaxation began in space group I4/mmm with 7 atoms in the primitive cell, and didn't keep that symmetry.", "The magnetic order is undecided, since the lowest states are too close to rank with confidence. One of them has opposed spins and no net moment, and the values are for another. The pairs that S bridges at over 140° are Pu–S–Pu at 5.13 Å (157°) and 5.35 Å (180°).", "This is the lowest state found from ten collinear starts. The list's distances and energies, per Pu, are from rougher runs with fewer k-points, on the structure relaxed from parallel spins. With the full k-points, and relaxed only where that promised a gain, the best other state lies 0.6 meV per Pu higher. In the rougher runs, an opposed order at +3.5 meV per Pu has a gap in r²SCAN+rVV10 that is 0.10 eV wider than parallel spins'. The list leaves out further states.", "The crystal's relaxation moved far from the starting structure.", "The f electrons can settle in several states here, and a plain start needn't reach the lowest. So after a first relaxation and search of the magnetic orders, the DFT code searched for it, on coarse settings and with no symmetry imposed. The r²SCAN+rVV10 structure and order were then found again, starting from that search's orbitals, which have less symmetry than the structure that is given, as the final ones may. A lower state may still exist, as in a larger cell. The starts and orders that this record tells of are the second search's. Each search of the orbitals was also tried with a negligible U, of 10⁻⁶ eV, which can change where it ends. The crystal isn't compared with competing phases, since their orbitals weren't searched in that way. The ground state wasn't run with spin–orbit coupling."]}}